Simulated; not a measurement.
{"formula": "Yb2Ti2O7", "space_group": "Fd-3m", "property": "the elastic constants, and the bulk, shear and Young's moduli, in HSE06", "method": {"name": "small strains in HSE06, starting from the crystal as relaxed in HSE06", "program": "dft", "run_in": "HSE06", "as_run": ["The DFT code strained the relaxed crystal in HSE06. Its stresses aren't corrected for its coarse k-mesh, since r²SCAN may not hold this insulator's state."], "in_general": "The crystal is relaxed in HSE06, with D3 dispersion if its ground state is in HSE06+D3 or has layers, chains or molecules, and strained slightly along each independent direction, in its magnetic order. Each cell's atoms are relaxed on a coarse k-mesh, and r²SCAN's change of stress on a fine one corrects for that, except in magnetic, correlated or nearly gapless insulators. The moduli are Hill's means at 0 K. The DFT code relaxes the crystal and each strained cell's atoms, and gives the stresses. Our own scripts combine them and fit the constants."}, "notes": ["The DFT code strained the relaxed crystal in HSE06. Its stresses aren't corrected for its coarse k-mesh, since r²SCAN may not hold this insulator's state."], "structure": {"origin_choice": 2, "cell": {"a": 10.002}, "sites": [["Yb", "16c", 0, 0, 0], ["Ti", "16d", 0.5, 0.5, 0.5], ["O", "8a", 0.125, 0.125, 0.125], ["O", "48f", 0.4191, 0.125, 0.125]], "relaxed_in": "HSE06", "starting_structure": "a measured one from the Crystallography Open Database"}, "values": {"bulk_modulus_in_HSE06_in_GPa": 211, "shear_modulus_in_HSE06_in_GPa": 114, "Young's_modulus_in_HSE06_in_GPa": 289}, "notes_on_the_results": {"notes": ["Elastic constants in GPa (atoms relaxed under strains of about 1%): C₁₁ = 381, C₁₂ = 126, C₄₄ = 105.", "A polycrystal, by Hill's mean: bulk modulus 211 GPa, shear modulus 114 GPa, Young's modulus 289 GPa, Poisson's ratio 0.27."]}, "run_times": {"this_calculation": ["HSE06 relaxation in a fixed cell for the elastic constants, 3 runs (22 atoms, 3×3×3 k-mesh, spin-polarised): from 88 s (1 step) to 21 min (6 steps) on 16 vCPUs, summing to 42 min."]}}